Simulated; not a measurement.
{"formula": "Sc2Ir2GaAl3", "space_group": "Cm", "property": "orbital make-up of the electronic states", "method": {"name": "r²SCAN, with Löwdin's projections of the states", "program": "our DFT code", "known_error": "In our tests on 61 crystals, our DFT code and VASP agreed within 0.05 eV on a centre and 1 point on a share nine times in ten, but another choice of orbitals often changes a share by 10 to 60% of itself, and typically moves a centre by 0.1 eV, or by 0.3 for an early metal's d and 0.7 for a metal's p."}, "notes": ["Our DFT code projects the states on free atoms' orbitals, made orthogonal by Löwdin's method, and our own script averages over energy, so counts and shares are approximate.", "A shell's centre is the mean energy of the middle 80% of its filled states, over all its element's atoms, and its marks are the means around their 10% and 90% points. Its count includes its share of the bonds, so a formally empty shell has one too.", "Energies are from the Fermi level, and states are counted down to −12 eV, or −17 for Sc 3d, Ga 4s, Ga 4p and Al 3p. A shell may have gaps between its marks, so its centre is a mean and needn't be a level. Weight in a distant band can pull a mark far out, and the centre too.", "Densities of states are of both spins, and are converged to about 5%, except beside narrow peaks and in dips. Those at the Fermi level are averaged over about 0.1 eV, so beside a steep edge they take in its tail.", "The rest of the states lies in shells that aren't named, such as most elements' outer s, or in no orbital, as between the atoms. Most metals' empty p shells aren't projected on, so their neighbours' counts and shares take in part of that weight.", "The d shell of Sc is wide enough to take in part of the neighbours' states, so its weight in the filled states and at the Fermi level can be too high.", "These states are calculated without spin–orbit coupling, which would split Ir 5d."], "structure": {"cell": {"a": 9.559, "b": 4.113, "c": 6.959, "beta": 90.29}, "sites": [["Sc", "2a", 0, 0, 0], ["Sc", "2a", 0.1446, 0, 0.5064], ["Ir", "2a", 0.2812, 0, 0], ["Ir", "2a", 0.8577, 0, 0.5024], ["Ga", "2a", 0.4365, 0, 0.7031], ["Al", "2a", 0.4226, 0, 0.3067], ["Al", "2a", 0.7171, 0, 0.1998], ["Al", "2a", 0.7164, 0, 0.8055]], "relaxed_in": "r²SCAN", "starting_structure": "a calculated one from the Open Quantum Materials Database"}, "values": {"filled_shells": {"Sc 3d": {"electrons_per_atom": 1.7, "centre_eV": -2.23, "lower_mark_eV": -5.6, "upper_mark_eV": -0.2}, "Ir 5d": {"electrons_per_atom": 8.2, "centre_eV": -3.04, "lower_mark_eV": -4.8, "upper_mark_eV": -1.3}, "Ga 4s": {"electrons_per_atom": 1.1, "centre_eV": -6.94, "lower_mark_eV": -9.3, "upper_mark_eV": -2.2}, "Ga 4p": {"electrons_per_atom": 2.4, "centre_eV": -3.3, "lower_mark_eV": -6.8, "upper_mark_eV": -0.5}, "Al 3p": {"electrons_per_atom": 2.3, "centre_eV": -3.36, "lower_mark_eV": -7.2, "upper_mark_eV": -0.5}}, "states_at_the_fermi_level_per_eV_per_atom": 0.55, "mean_states_per_eV_per_atom_in_ranges_from_the_fermi_level": {"−1.5 to 0 eV": 0.55, "−0.3 to 0 eV": 0.54, "0 to 0.3 eV": 0.53, "0 to 1.5 eV": 0.39}, "shares_at_the_fermi_level_percent": {"Sc 3d": 37, "Al 3p": 26, "Ir 5d": 17, "Ga 4p": 9, "Ga 4s": 1, "the rest": 10}, "states_at_the_fermi_level_per_eV_per_atom_of_its_element": {"Sc 3d": 0.82, "Ir 5d": 0.38, "Ga 4s": 0.032, "Ga 4p": 0.4, "Al 3p": 0.38}}, "ground_state": {"method": "r²SCAN", "program": "our DFT code", "energy_above_hull_meV_per_atom": 84, "magnetic_order": "none"}, "notes_on_the_results": {"notes": ["Within 1.5 eV of the Fermi level the density of states, per eV and atom and averaged over about 0.1 eV, is highest (0.62) at −1.10 eV. Within 1.5 eV of the Fermi level it is lowest (0.25) at +0.95 eV."]}, "run_times": {"this_property": ["Our DFT code, r²SCAN single point with density of states (8 atoms, 405 k-points, 2,890-point k-mesh for the density of states): 43 s on 16 vCPUs (AMD EPYC)."]}}